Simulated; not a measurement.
{"formula": "Ba2Cu3O4Cl2", "space_group": "I4/mmm", "property": "sound speeds, the Debye temperature, and rough estimates of the thermal conductivity", "method": {"name": "Christoffel's equation for sound, starting from the crystal as relaxed in revTPSS", "program": "VASP 6.6.1", "in_general": "The elastic constants, from strained cells in the ground state's own method, give the speeds and the Debye temperature. Cahill's model gives the conductivity of a glass, and Slack's formula a rough one for the crystal, with no scattering calculated and the anharmonicity guessed from Poisson's ratio. In our test on 51 measured crystals, with r²SCAN's elastic constants, Slack's was typically off by a factor of 2.6, either way. The ground state's own program gives the stresses. Our own scripts fit the elastic constants to them, and apply the published formulas.", "caveats": ["The ground state's runs didn't search the filling of the open d or f shell, so a state of lower energy, perhaps with a gap, may have been missed."]}, "structure": {"cell": {"a": 5.508, "c": 14.184}, "sites": [["Ba", "4e", 0, 0, 0.3624], ["Cu", "2a", 0, 0, 0], ["Cu", "4c", 0, 0.5, 0], ["O", "8h", 0.2464, 0.2464, 0], ["Cl", "4d", 0, 0.5, 0.25]], "relaxed_in": "revTPSS", "starting_structure": "a measured one from the Crystallography Open Database"}, "values": {"longitudinal_sound_speed_of_a_polycrystal_in_km/s": null, "shear_sound_speed_of_a_polycrystal_in_km/s": null, "Debye_mean_of_the_sound_speeds_in_km/s": null, "highest_sound_speed_in_any_direction_in_km/s": null, "lowest_sound_speed_in_any_direction_in_km/s": null, "acoustic_impedance_of_a_polycrystal_in_MRayl": null, "Debye_temperature_from_the_elastic_constants_in_K": null, "least_lattice_thermal_conductivity_at_300_K_by_Cahill's_model_in_W/(m_K)": null, "lattice_thermal_conductivity_at_300_K_by_Slack's_formula_in_W/(m_K)": null}, "notes_on_the_results": {"notes": ["Sound, from the elastic constants by VASP's revTPSS: not settled, since a strained cell's calculation failed."]}, "run_times": {"this_calculation": ["The learned potential PET-OMat, finite-difference Hessian to precondition DFT's relaxation (11 atoms): 9 s on 4 vCPUs (AMD EPYC).", "VASP, revTPSS relaxation in a fixed cell for the elastic constants, unfinished (11 atoms, 11×11×11 k-mesh, spin-polarised): 5.0 h on 32 vCPUs (AMD EPYC).", "Together these used 160 vCPU-hours."]}}